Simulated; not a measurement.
{"formula": "BaSn2VF8", "space_group": "P-1", "property": "Bader charges", "method": {"name": "r²SCAN+U (U = 1 eV on V), with Bader's analysis of the density", "program": "our DFT code", "known_error": "In our tests on over 100 crystals, our DFT code's and VASP's mean charges of an element differed by 0.01 e in the median, and by about 0.3 e at most, in perchlorates, where our DFT code's match a calculation with all the electrons."}, "notes": ["A Bader charge is not an oxidation state: in a salt it's usually smaller, and in an alloy it also counts how the atoms share the space.", "Our own script averages the atoms' charges, and gives any maximum of the density on a bond between two like atoms of a non-metal or metalloid to those atoms.", "The values leave out spin–orbit coupling.", "The remaining notes are on the crystal's structure and ground state.", "In our tests on five chlorides and bromides, the gap in r²SCAN with a U was up to 1.5 eV too narrow. We have tested no fluoride, whose gap may be several eV too narrow.", "r²SCAN+U can choose the wrong magnetic order, or give one to a crystal that really has none."], "caution": "The crystal's structure or ground state is in some doubt; see the notes after the results.", "values": {"mean_charges_e": {"Ba": 1.75, "Sn": 1.57, "V": 1.63, "F": -0.81}, "mean_basin_volumes_Å3": {"Ba": 24.3, "Sn": 21.6, "V": 11.0, "F": 14.6}}, "structure": {"cell": {"a": 4.917, "b": 5.53, "c": 7.271, "alpha": 85.18, "beta": 91.17, "gamma": 84.99}, "sites": [["Ba", "1a", 0, 0, 0], ["Sn", "2i", 0.4878, 0.454, 0.7175], ["V", "1b", 0, 0, 0.5], ["F", "2i", 0.1307, 0.7343, 0.7212], ["F", "2i", 0.1537, 0.2547, 0.6653], ["F", "2i", 0.3159, 0.9301, 0.3205], ["F", "2i", 0.4365, 0.2759, 0.9789]], "relaxed_in": "r²SCAN+U (U = 1 eV on V)", "starting_structure": "a calculated one from the Alexandria database"}, "ground_state": {"method": "r²SCAN+U", "program": "our DFT code", "energy_above_hull_meV_per_atom": 88, "magnetic_order": "ferromagnetic", "kind_of_order_is_decided_in_this_method": false}, "notes_on_the_results": {"notes": ["The remaining notes are on the crystal's structure and ground state.", "The magnetic order is undecided, since the lowest states are too close to rank with confidence."]}, "run_times": {"this_property": ["Our DFT code, r²SCAN+U single point with Bader charges (12 atoms, 224 k-points, spin-polarised): 37 s on 16 vCPUs (AMD EPYC)."]}}